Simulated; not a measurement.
{"material": "amorphous Ta₀.₆Si₀.₄O₁.₄N₀.₆ on 4H-SiC", "family": "amorphous insulators on GaN and silicon carbide", "design": {"channel": "4H-SiC", "host": "Ta", "guest": "Si", "share": 0.4, "nitrogen": 0.3}, "what": "one periodic stack of amorphous Ta₀.₆Si₀.₄O₁.₄N₀.₆ and 4H-SiC(0001), with two interfaces", "formula": "Ta21C120H24N25O55Si134", "method": "Quenched from the melt with the learned potential PET-MAD, and partly relaxed in r²SCAN with the channel's inner planes held. The barriers use this stack's line-up, HSE06 edges for the channel, and dielectric-dependent PBE0 edges for the vibrating glass. The channel is two mirrored halves, whose backs are capped with hydrogen and face each other across a gap.", "check_against_measurements": {"summary": "Barriers for holes were compared with 18 photoemission values from three groups, mostly of simple oxides on GaN. A change of insulator within one group's values was 0.63 eV off, against 1.03 eV for predicting no change, but among the metal oxides alone it was hardly better than predicting no change. Barriers for electrons failed the same check (1.6 eV off, no better than no change), and oxynitrides, the interface's own dipole and the other properties are unchecked.", "properties": {"barrier for holes": {"bar": "missed, with an error in a change of 0.63 eV, where 0.5 was allowed and predicting no change gives 1.03", "least_change_taken_as_resolved": "0.65 eV"}}, "failed": {"barrier for electrons": "an error in a change of 1.63 eV, against a bar of 0.50 and 1.60 for predicting no change"}}, "known_limit": "Against 12 measured cases on GaN and SiC, ten of this method's conduction edges were within about 0.8 eV, as often high as low. MgO's was about 3 eV too low, and that of an oxide of Al and Ti 1.5 eV too high. So a change in the barrier for electrons between insulators was no better than predicting none.", "caveats": ["By our own rule, a cell is partly crystallised if its cations' strongest Bragg peak is over half a perfect crystal's. Glassy ones have 0.15 to 0.4 of it, and some lie between.", "The hybrid's gaps of these glasses can miss those of real films by about 2 eV either way. Silica's is 9.9 eV against a measured 8.9 (Afanas'ev and Stesmans, 2000), and MgO's barriers on GaN are 2.3 eV for holes and 0.1 for electrons, against a measured 1.2 and 2.8 (Supardan and colleagues, 2019)."], "quench_ps": 13.8, "partly_crystallised": false, "strongest_bragg_peak_of_the_cations": 0.227, "barriers_ev": {"electrons": -0.235, "holes": 1.591}, "r2scan_gap_at_one_k_point_ev": 1.763, "largest_force_left_ev_angstrom": 0.06, "structure_from_learned_potential": {"lattice_angstrom": [[9.228, 5.328, 0.0], [-9.228, 5.328, 0.0], [0.0, 0.0, 45.284]], "sites_fractional": [["Si", 0.9929, 0.4953, 0.6031], ["Si", 0.1654, 0.8386, 0.6049], ["Si", 0.9978, 0.0043, 0.6039], ["Si", 0.1667, 0.3427, 0.6047], ["Si", 0.3319, 0.6732, 0.6063], ["Si", 0.3318, 0.1709, 0.6044], ["Si", 0.5006, 0.5059, 0.6054], ["Si", 0.6714, 0.8402, 0.6068], ["Si", 0.4987, 0.0032, 0.6056], ["Si", 0.6664, 0.3412, 0.6087], ["Si", 0.8407, 0.6744, 0.6038], ["Si", 0.8325, 0.166, 0.6047], ["C", 0.1633, 0.6689, 0.5916], ["C", 0.3328, 0.0038, 0.5913], ["C", 0.1669, 0.1734, 0.5916], ["C", 0.3357, 0.5083, 0.5915], ["C", 0.501, 0.8369, 0.5925], ["C", 0.5006, 0.3379, 0.5921], ["C", 0.6691, 0.6713, 0.5926], ["C", 0.8316, 0.0016, 0.5898], ["C", 0.6655, 0.1724, 0.5934], ["C", 0.8297, 0.5016, 0.5912], ["C", 0.004, 0.8406, 0.59], ["C", 0.998, 0.3324, 0.5899], ["Si", 0.1662, 0.6672, 0.5497], ["Si", 0.3331, 0.0005, 0.5495], ["Si", 0.1666, 0.1681, 0.5497], ["Si", 0.3339, 0.5019, 0.5497], ["Si", 0.5004, 0.8338, 0.5502], ["Si", 0.5007, 0.3342, 0.55], ["Si", 0.6669, 0.6677, 0.5501], ["Si", 0.8327, 1.0, 0.5492], ["Si", 0.6662, 0.168, 0.5505], ["Si", 0.8318, 0.4995, 0.5496], ["Si", 0.001, 0.8346, 0.549], ["Si", 0.9996, 0.3325, 0.549], ["C", 0.1667, 0.5, 0.5358], ["C", 0.3333, 0.8333, 0.5358], ["C", 0.1667, 1.0, 0.5358], ["C", 0.3333, 0.3333, 0.5358], ["C", 0.5, 0.6667, 0.5358], ["C", 0.5, 0.1667, 0.5358], ["C", 0.6667, 0.5, 0.5358], ["C", 0.8333, 0.8333, 0.5358], ["C", 0.6667, 1.0, 0.5358], ["C", 0.8333, 0.3333, 0.5358], ["C", 0.0, 0.6667, 0.5358], ["C", 0.0, 0.1667, 0.5358], ["Si", 0.1667, 0.5, 0.494], ["Si", 0.3333, 0.8333, 0.494], ["Si", 0.1667, 1.0, 0.494], ["Si", 0.3333, 0.3333, 0.494], ["Si", 0.5, 0.6667, 0.494], ["Si", 0.5, 0.1667, 0.494], ["Si", 0.6667, 0.5, 0.494], ["Si", 0.8333, 0.8333, 0.494], ["Si", 0.6667, 1.0, 0.494], ["Si", 0.8333, 0.3333, 0.494], ["Si", 0.0, 0.6667, 0.494], ["Si", 0.0, 0.1667, 0.494], ["C", 0.1667, 0.6667, 0.48], ["C", 0.3333, 0.0, 0.48], ["C", 0.1667, 0.1667, 0.48], ["C", 0.3333, 0.5, 0.48], ["C", 0.5, 0.8333, 0.48], ["C", 0.5, 0.3333, 0.48], ["C", 0.6667, 0.6667, 0.48], ["C", 0.8333, 0.0, 0.48], ["C", 0.6667, 0.1667, 0.48], ["C", 0.8333, 0.5, 0.48], ["C", 0.0, 0.8333, 0.48], ["C", 0.0, 0.3333, 0.48], ["Si", 0.1667, 0.6667, 0.4384], ["Si", 0.3333, 0.0, 0.4384], ["Si", 0.1667, 0.1667, 0.4384], ["Si", 0.3333, 0.5, 0.4384], ["Si", 0.5, 0.8333, 0.4384], ["Si", 0.5, 0.3333, 0.4384], ["Si", 0.6667, 0.6667, 0.4384], ["Si", 0.8333, 0.0, 0.4384], ["Si", 0.6667, 0.1667, 0.4384], ["Si", 0.8333, 0.5, 0.4384], ["Si", 0.0, 0.8333, 0.4384], ["Si", 0.0, 0.3333, 0.4384], ["C", 1.0, 0.5, 0.4246], ["C", 0.1667, 0.8333, 0.4246], ["C", 0.0, 0.0, 0.4246], ["C", 0.1667, 0.3333, 0.4246], ["C", 0.3333, 0.6667, 0.4246], ["C", 0.3333, 0.1667, 0.4246], ["C", 0.5, 0.5, 0.4246], ["C", 0.6667, 0.8333, 0.4246], ["C", 0.5, 1.0, 0.4246], ["C", 0.6667, 0.3333, 0.4246], ["C", 0.8333, 0.6667, 0.4246], ["C", 0.8333, 0.1667, 0.4246], ["Si", 1.0, 0.5, 0.3828], ["Si", 0.1667, 0.8333, 0.3828], ["Si", 0.0, 0.0, 0.3828], ["Si", 0.1667, 0.3333, 0.3828], ["Si", 0.3333, 0.6667, 0.3828], ["Si", 0.3333, 0.1667, 0.3828], ["Si", 0.5, 0.5, 0.3828], ["Si", 0.6667, 0.8333, 0.3828], ["Si", 0.5, 1.0, 0.3828], ["Si", 0.6667, 0.3333, 0.3828], ["Si", 0.8333, 0.6667, 0.3828], ["Si", 0.8333, 0.1667, 0.3828], ["C", 0.1667, 0.6667, 0.3688], ["C", 0.3333, 0.0, 0.3688], ["C", 0.1667, 0.1667, 0.3688], ["C", 0.3333, 0.5, 0.3688], ["C", 0.5, 0.8333, 0.3688], ["C", 0.5, 0.3333, 0.3688], ["C", 0.6667, 0.6667, 0.3688], ["C", 0.8333, 0.0, 0.3688], ["C", 0.6667, 0.1667, 0.3688], ["C", 0.8333, 0.5, 0.3688], ["C", 0.0, 0.8333, 0.3688], ["C", 0.0, 0.3333, 0.3688], ["H", 0.1667, 0.6667, 0.3452], ["H", 0.3333, 0.0, 0.3452], ["H", 0.1667, 0.1667, 0.3452], ["H", 0.3333, 0.5, 0.3452], ["H", 0.5, 0.8333, 0.3452], ["H", 0.5, 0.3333, 0.3452], ["H", 0.6667, 0.6667, 0.3452], ["H", 0.8333, 0.0, 0.3452], ["H", 0.6667, 0.1667, 0.3452], ["H", 0.8333, 0.5, 0.3452], ["H", 0.0, 0.8333, 0.3452], ["H", 0.0, 0.3333, 0.3452], ["Si", 0.9934, 0.4987, 0.9976], ["Si", 0.168, 0.8379, 0.9972], ["Si", 0.9971, 0.0033, 0.9963], ["Si", 0.169, 0.3404, 0.9981], ["Si", 0.3366, 0.6699, 0.0004], ["Si", 0.3336, 0.1756, 0.9984], ["Si", 0.5007, 0.5024, 0.0041], ["Si", 0.6666, 0.8359, 0.0021], ["Si", 0.5018, 0.002, 0.0014], ["Si", 0.6615, 0.3318, 0.001], ["Si", 0.8225, 0.6641, 0.9958], ["Si", 0.8324, 0.1685, 0.0004], ["C", 0.1646, 0.6677, 0.0112], ["C", 0.3329, 0.0047, 0.0121], ["C", 0.1643, 0.1693, 0.0123], ["C", 0.3326, 0.5035, 0.0149], ["C", 0.4994, 0.8352, 0.0158], ["C", 0.498, 0.3332, 0.0155], ["C", 0.6683, 0.6706, 0.0147], ["C", 0.834, 0.003, 0.0137], ["C", 0.6664, 0.1675, 0.0149], ["C", 0.8303, 0.503, 0.0125], ["C", 0.9964, 0.8325, 0.0101], ["C", 0.0001, 0.3367, 0.0128], ["Si", 0.1657, 0.6667, 0.0545], ["Si", 0.3327, 0.001, 0.0548], ["Si", 0.1659, 0.167, 0.0545], ["Si", 0.3325, 0.5004, 0.056], ["Si", 0.4999, 0.8334, 0.0564], ["Si", 0.4992, 0.3324, 0.0563], ["Si", 0.6681, 0.6676, 0.056], ["Si", 0.8342, 0.001, 0.0554], ["Si", 0.6668, 0.1667, 0.056], ["Si", 0.8332, 0.5014, 0.0547], ["Si", 0.999, 0.8328, 0.0538], ["Si", 0.0003, 0.3341, 0.0549], ["C", 0.1667, 0.5, 0.0694], ["C", 0.3333, 0.8333, 0.0694], ["C", 0.1667, 1.0, 0.0694], ["C", 0.3333, 0.3333, 0.0694], ["C", 0.5, 0.6667, 0.0694], ["C", 0.5, 0.1667, 0.0694], ["C", 0.6667, 0.5, 0.0694], ["C", 0.8333, 0.8333, 0.0694], ["C", 0.6667, 1.0, 0.0694], ["C", 0.8333, 0.3333, 0.0694], ["C", 0.0, 0.6667, 0.0694], ["C", 0.0, 0.1667, 0.0694], ["Si", 0.1667, 0.5, 0.1112], ["Si", 0.3333, 0.8333, 0.1112], ["Si", 0.1667, 1.0, 0.1112], ["Si", 0.3333, 0.3333, 0.1112], ["Si", 0.5, 0.6667, 0.1112], ["Si", 0.5, 0.1667, 0.1112], ["Si", 0.6667, 0.5, 0.1112], ["Si", 0.8333, 0.8333, 0.1112], ["Si", 0.6667, 1.0, 0.1112], ["Si", 0.8333, 0.3333, 0.1112], ["Si", 0.0, 0.6667, 0.1112], ["Si", 0.0, 0.1667, 0.1112], ["C", 0.1667, 0.6667, 0.1251], ["C", 0.3333, 0.0, 0.1251], ["C", 0.1667, 0.1667, 0.1251], ["C", 0.3333, 0.5, 0.1251], ["C", 0.5, 0.8333, 0.1251], ["C", 0.5, 0.3333, 0.1251], ["C", 0.6667, 0.6667, 0.1251], ["C", 0.8333, 0.0, 0.1251], ["C", 0.6667, 0.1667, 0.1251], ["C", 0.8333, 0.5, 0.1251], ["C", 0.0, 0.8333, 0.1251], ["C", 0.0, 0.3333, 0.1251], ["Si", 0.1667, 0.6667, 0.1668], ["Si", 0.3333, 0.0, 0.1668], ["Si", 0.1667, 0.1667, 0.1668], ["Si", 0.3333, 0.5, 0.1668], ["Si", 0.5, 0.8333, 0.1668], ["Si", 0.5, 0.3333, 0.1668], ["Si", 0.6667, 0.6667, 0.1668], ["Si", 0.8333, 0.0, 0.1668], ["Si", 0.6667, 0.1667, 0.1668], ["Si", 0.8333, 0.5, 0.1668], ["Si", 0.0, 0.8333, 0.1668], ["Si", 0.0, 0.3333, 0.1668], ["C", 1.0, 0.5, 0.1806], ["C", 0.1667, 0.8333, 0.1806], ["C", 0.0, 0.0, 0.1806], ["C", 0.1667, 0.3333, 0.1806], ["C", 0.3333, 0.6667, 0.1806], ["C", 0.3333, 0.1667, 0.1806], ["C", 0.5, 0.5, 0.1806], ["C", 0.6667, 0.8333, 0.1806], ["C", 0.5, 1.0, 0.1806], ["C", 0.6667, 0.3333, 0.1806], ["C", 0.8333, 0.6667, 0.1806], ["C", 0.8333, 0.1667, 0.1806], ["Si", 1.0, 0.5, 0.2224], ["Si", 0.1667, 0.8333, 0.2224], ["Si", 0.0, 0.0, 0.2224], ["Si", 0.1667, 0.3333, 0.2224], ["Si", 0.3333, 0.6667, 0.2224], ["Si", 0.3333, 0.1667, 0.2224], ["Si", 0.5, 0.5, 0.2224], ["Si", 0.6667, 0.8333, 0.2224], ["Si", 0.5, 1.0, 0.2224], ["Si", 0.6667, 0.3333, 0.2224], ["Si", 0.8333, 0.6667, 0.2224], ["Si", 0.8333, 0.1667, 0.2224], ["C", 0.1667, 0.6667, 0.2363], ["C", 0.3333, 0.0, 0.2363], ["C", 0.1667, 0.1667, 0.2363], ["C", 0.3333, 0.5, 0.2363], ["C", 0.5, 0.8333, 0.2363], ["C", 0.5, 0.3333, 0.2363], ["C", 0.6667, 0.6667, 0.2363], ["C", 0.8333, 0.0, 0.2363], ["C", 0.6667, 0.1667, 0.2363], ["C", 0.8333, 0.5, 0.2363], ["C", 0.0, 0.8333, 0.2363], ["C", 0.0, 0.3333, 0.2363], ["H", 0.1667, 0.6667, 0.26], ["H", 0.3333, 0.0, 0.26], ["H", 0.1667, 0.1667, 0.26], ["H", 0.3333, 0.5, 0.26], ["H", 0.5, 0.8333, 0.26], ["H", 0.5, 0.3333, 0.26], ["H", 0.6667, 0.6667, 0.26], ["H", 0.8333, 0.0, 0.26], ["H", 0.6667, 0.1667, 0.26], ["H", 0.8333, 0.5, 0.26], ["H", 0.0, 0.8333, 0.26], ["H", 0.0, 0.3333, 0.26], ["O", 0.8294, 0.1451, 0.6401], ["N", 0.503, 0.2647, 0.8636], ["O", 0.3322, 0.0512, 0.7325], ["O", 0.5, 0.7089, 0.7245], ["O", 0.5248, 0.2917, 0.76], ["N", 0.3354, 0.6202, 0.8755], ["Ta", 0.8506, 0.0149, 0.6671], ["Ta", 0.3563, 0.377, 0.9426], ["N", 0.7513, 0.0058, 0.7084], ["Ta", 0.7262, 0.3916, 0.6909], ["N", 0.7612, 0.5423, 0.7874], ["N", 0.9824, 0.0013, 0.959], ["Si", 0.1683, 0.5974, 0.888], ["O", 0.0692, 0.9277, 0.773], ["N", 0.2009, 0.3694, 0.9609], ["N", 0.8002, 0.5587, 0.8453], ["O", 0.3244, 0.3555, 0.7608], ["Si", 0.5005, 0.7015, 0.8972], ["O", 0.0842, 0.6594, 0.8663], ["Ta", 0.8131, 0.9048, 0.8574], ["O", 0.916, 0.8901, 0.6901], ["N", 0.8139, 0.0533, 0.8335], ["O", 0.6636, 0.7116, 0.8178], ["Si", 0.5139, 0.8401, 0.9528], ["O", 0.6535, 0.8353, 0.9658], ["Ta", 0.9429, 0.2507, 0.8665], ["O", 0.2833, 0.2587, 0.9051], ["O", 0.7941, 0.7953, 0.7444], ["O", 0.4934, 0.4983, 0.642], ["N", 0.8215, 0.7822, 0.906], ["Si", 0.2623, 0.3644, 0.7927], ["O", 0.6857, 0.1664, 0.9094], ["N", 0.0825, 0.8331, 0.7164], ["O", 0.1685, 0.4516, 0.6992], ["N", 0.3956, 0.7449, 0.8114], ["O", 0.1987, 0.7131, 0.9149], ["O", 0.1816, 0.1924, 0.8048], ["N", 0.2973, 0.3182, 0.6979], ["O", 0.6122, 0.9255, 0.7758], ["O", 0.0177, 0.1815, 0.6811], ["Ta", 0.4679, 0.0985, 0.8337], ["Si", 0.1177, 0.277, 0.7088], ["N", 0.5301, 0.5789, 0.9166], ["O", 0.9659, 0.4771, 0.9614], ["O", 0.3808, 0.464, 0.8179], ["Ta", 0.3265, 0.1283, 0.8885], ["O", 0.2393, 0.053, 0.8515], ["Si", 0.5379, 0.0114, 0.9002], ["O", 0.9897, 0.2666, 0.7313], ["O", 0.0452, 0.4236, 0.8946], ["O", 0.3349, 0.8728, 0.6925], ["O", 0.176, 0.3804, 0.6399], ["N", 0.9543, 0.8136, 0.8292], ["Si", 0.2275, 0.8697, 0.9265], ["Ta", 0.6534, 0.8549, 0.7394], ["O", 0.51, 0.982, 0.9654], ["O", 0.8823, 0.6955, 0.6385], ["Ta", 0.7739, 0.0965, 0.7919], ["Ta", 0.7206, 0.3675, 0.7706], ["O", 0.1816, 0.8508, 0.6426], ["Si", 0.7726, 0.6494, 0.8149], ["O", 0.9877, 0.9982, 0.6392], ["O", 0.7351, 0.4882, 0.9111], ["O", 0.7998, 0.2645, 0.6932], ["N", 0.5082, 0.0044, 0.8622], ["O", 0.1671, 0.4441, 0.7849], ["O", 0.3433, 0.2061, 0.9624], ["Si", 0.2571, 0.8815, 0.723], ["O", 0.6634, 0.3564, 0.6454], ["Ta", 0.2567, 0.7701, 0.7922], ["N", 0.0671, 0.6171, 0.8095], ["Ta", 0.7984, 0.3134, 0.9423], ["O", 0.8816, 0.3341, 0.7927], ["N", 0.3876, 0.0162, 0.9135], ["O", 0.6176, 0.1789, 0.8057], ["O", 0.9765, 0.4638, 0.6383], ["N", 0.6125, 0.7779, 0.8668], ["O", 0.7303, 0.1808, 0.7512], ["Si", 0.8208, 0.1812, 0.7221], ["N", 0.2944, 0.9575, 0.8062], ["O", 0.5075, 0.495, 0.9688], ["O", 0.0641, 0.6315, 0.6808], ["O", 0.3314, 0.1779, 0.6411], ["N", 0.5259, 0.3006, 0.6996], ["Ta", 0.1425, 0.5169, 0.6636], ["N", 0.0622, 0.3566, 0.8369], ["Ta", 0.969, 0.9636, 0.9191], ["Ta", 0.4224, 0.3341, 0.6676], ["O", 0.7931, 0.5948, 0.6892], ["O", 0.1377, 0.9418, 0.9088], ["O", 0.6925, 0.8577, 0.6425], ["O", 0.8986, 0.062, 0.7726], ["O", 0.1272, 0.1333, 0.729], ["Ta", 0.9693, 0.7436, 0.6766], ["N", 0.9435, 0.0722, 0.8849], ["O", 0.8279, 0.1791, 0.964], ["O", 0.4715, 0.9844, 0.6417], ["O", 0.7829, 0.4342, 0.7318], ["N", 0.3129, 0.6882, 0.6451], ["Ta", 0.3685, 0.2438, 0.7332], ["O", 0.7963, 0.304, 0.8605], ["N", 0.658, 0.3124, 0.9637], ["O", 0.1832, 0.8508, 0.9608], ["N", 0.5251, 0.8555, 0.9156], ["Si", 0.3301, 0.8506, 0.6573], ["Ta", 0.7027, 0.4012, 0.8727], ["Ta", 0.1329, 0.9967, 0.8109], ["O", 0.2748, 0.791, 0.7503], ["Si", 0.989, 0.6639, 0.8395], ["O", 0.367, 0.6951, 0.9643], ["Ta", 0.9902, 0.9292, 0.7343], ["Si", 0.7112, 0.6289, 0.9259], ["O", 0.7884, 0.6501, 0.9594], ["Ta", 0.4553, 0.6506, 0.837], ["Si", 0.0424, 0.4395, 0.8068]]}, "structure_after_r2scan": {"lattice_angstrom": [[9.228, 5.328, 0.0], [-9.228, 5.328, 0.0], [0.0, 0.0, 45.284]], "sites_fractional": [["Si", 0.994, 0.4918, 0.6038], ["Si", 0.1656, 0.8334, 0.605], ["Si", 0.9994, 0.9993, 0.6032], ["Si", 0.1665, 0.3375, 0.6042], ["Si", 0.3321, 0.6678, 0.6061], ["Si", 0.3323, 0.1663, 0.6045], ["Si", 0.5003, 0.5005, 0.6057], ["Si", 0.6716, 0.8357, 0.6065], ["Si", 0.4983, 0.9982, 0.6059], ["Si", 0.6658, 0.336, 0.6087], ["Si", 0.8403, 0.6696, 0.6044], ["Si", 0.8344, 0.1625, 0.6048], ["C", 0.1637, 0.6648, 0.5917], ["C", 0.3329, 0.9996, 0.5915], ["C", 0.1675, 0.1691, 0.5916], ["C", 0.3361, 0.5038, 0.5916], ["C", 0.5014, 0.8332, 0.5925], ["C", 0.5005, 0.3335, 0.5921], ["C", 0.6689, 0.6669, 0.5929], ["C", 0.8328, 0.9983, 0.5898], ["C", 0.666, 0.1678, 0.594], ["C", 0.8302, 0.4977, 0.5917], ["C", 0.0037, 0.8353, 0.5901], ["C", 0.9981, 0.3294, 0.5899], ["Si", 0.166, 0.6664, 0.5498], ["Si", 0.333, 0.9997, 0.5496], ["Si", 0.1668, 0.1674, 0.5496], ["Si", 0.3341, 0.5013, 0.5497], ["Si", 0.5005, 0.833, 0.5502], ["Si", 0.5007, 0.3335, 0.55], ["Si", 0.6669, 0.6668, 0.5502], ["Si", 0.8329, 0.9995, 0.5491], ["Si", 0.6663, 0.1672, 0.5506], ["Si", 0.8319, 0.4988, 0.5498], ["Si", 0.001, 0.8335, 0.549], ["Si", 0.9995, 0.332, 0.5491], ["C", 0.1667, 0.5, 0.5358], ["C", 0.3333, 0.8333, 0.5358], ["C", 0.1667, 1.0, 0.5358], ["C", 0.3333, 0.3333, 0.5358], ["C", 0.5, 0.6667, 0.5358], ["C", 0.5, 0.1667, 0.5358], ["C", 0.6667, 0.5, 0.5358], ["C", 0.8333, 0.8333, 0.5358], ["C", 0.6667, 1.0, 0.5358], ["C", 0.8333, 0.3333, 0.5358], ["C", 0.0, 0.6667, 0.5358], ["C", 0.0, 0.1667, 0.5358], ["Si", 0.1667, 0.5, 0.494], ["Si", 0.3333, 0.8333, 0.494], ["Si", 0.1667, 1.0, 0.494], ["Si", 0.3333, 0.3333, 0.494], ["Si", 0.5, 0.6667, 0.494], ["Si", 0.5, 0.1667, 0.494], ["Si", 0.6667, 0.5, 0.494], ["Si", 0.8333, 0.8333, 0.494], ["Si", 0.6667, 1.0, 0.494], ["Si", 0.8333, 0.3333, 0.494], ["Si", 0.0, 0.6667, 0.494], ["Si", 0.0, 0.1667, 0.494], ["C", 0.1667, 0.6667, 0.48], ["C", 0.3333, 0.0, 0.48], ["C", 0.1667, 0.1667, 0.48], ["C", 0.3333, 0.5, 0.48], ["C", 0.5, 0.8333, 0.48], ["C", 0.5, 0.3333, 0.48], ["C", 0.6667, 0.6667, 0.48], ["C", 0.8333, 0.0, 0.48], ["C", 0.6667, 0.1667, 0.48], ["C", 0.8333, 0.5, 0.48], ["C", 0.0, 0.8333, 0.48], ["C", 0.0, 0.3333, 0.48], ["Si", 0.1667, 0.6667, 0.4384], ["Si", 0.3333, 0.0, 0.4384], ["Si", 0.1667, 0.1667, 0.4384], ["Si", 0.3333, 0.5, 0.4384], ["Si", 0.5, 0.8333, 0.4384], ["Si", 0.5, 0.3333, 0.4384], ["Si", 0.6667, 0.6667, 0.4384], ["Si", 0.8333, 0.0, 0.4384], ["Si", 0.6667, 0.1667, 0.4384], ["Si", 0.8333, 0.5, 0.4384], ["Si", 0.0, 0.8333, 0.4384], ["Si", 0.0, 0.3333, 0.4384], ["C", 1.0, 0.5, 0.4246], ["C", 0.1667, 0.8333, 0.4246], ["C", 0.0, 0.0, 0.4246], ["C", 0.1667, 0.3333, 0.4246], ["C", 0.3333, 0.6667, 0.4246], ["C", 0.3333, 0.1667, 0.4246], ["C", 0.5, 0.5, 0.4246], ["C", 0.6667, 0.8333, 0.4246], ["C", 0.5, 1.0, 0.4246], ["C", 0.6667, 0.3333, 0.4246], ["C", 0.8333, 0.6667, 0.4246], ["C", 0.8333, 0.1667, 0.4246], ["Si", 1.0, 0.5, 0.3828], ["Si", 0.1667, 0.8333, 0.3828], ["Si", 0.0, 0.0, 0.3828], ["Si", 0.1667, 0.3333, 0.3828], ["Si", 0.3333, 0.6667, 0.3828], ["Si", 0.3333, 0.1667, 0.3828], ["Si", 0.5, 0.5, 0.3828], ["Si", 0.6667, 0.8333, 0.3828], ["Si", 0.5, 1.0, 0.3828], ["Si", 0.6667, 0.3333, 0.3828], ["Si", 0.8333, 0.6667, 0.3828], ["Si", 0.8333, 0.1667, 0.3828], ["C", 0.1667, 0.6667, 0.3688], ["C", 0.3333, 0.0, 0.3688], ["C", 0.1667, 0.1667, 0.3688], ["C", 0.3333, 0.5, 0.3688], ["C", 0.5, 0.8333, 0.3688], ["C", 0.5, 0.3333, 0.3688], ["C", 0.6667, 0.6667, 0.3688], ["C", 0.8333, 0.0, 0.3688], ["C", 0.6667, 0.1667, 0.3688], ["C", 0.8333, 0.5, 0.3688], ["C", 0.0, 0.8333, 0.3688], ["C", 0.0, 0.3333, 0.3688], ["H", 0.1667, 0.6667, 0.3452], ["H", 0.3333, 0.0, 0.3452], ["H", 0.1667, 0.1667, 0.3452], ["H", 0.3333, 0.5, 0.3452], ["H", 0.5, 0.8333, 0.3452], ["H", 0.5, 0.3333, 0.3452], ["H", 0.6667, 0.6667, 0.3452], ["H", 0.8333, 0.0, 0.3452], ["H", 0.6667, 0.1667, 0.3452], ["H", 0.8333, 0.5, 0.3452], ["H", 0.0, 0.8333, 0.3452], ["H", 0.0, 0.3333, 0.3452], ["Si", 0.9938, 0.4967, 0.9985], ["Si", 0.1691, 0.8355, 0.9974], ["Si", 0.9968, 0.9992, 0.9963], ["Si", 0.1695, 0.3369, 0.9982], ["Si", 0.3373, 0.6676, 0.0006], ["Si", 0.3339, 0.1715, 0.9993], ["Si", 0.5002, 0.4998, 0.0041], ["Si", 0.6675, 0.833, 0.0026], ["Si", 0.5022, 0.9989, 0.0016], ["Si", 0.6612, 0.3295, 0.0024], ["Si", 0.8238, 0.6601, 0.9966], ["Si", 0.8322, 0.1664, 0.0004], ["C", 0.1654, 0.666, 0.0112], ["C", 0.3336, 0.0019, 0.0123], ["C", 0.164, 0.1657, 0.0123], ["C", 0.3324, 0.5011, 0.0148], ["C", 0.5, 0.8329, 0.016], ["C", 0.4975, 0.3313, 0.0159], ["C", 0.6684, 0.6675, 0.0147], ["C", 0.8346, 0.0011, 0.0135], ["C", 0.6663, 0.1648, 0.0151], ["C", 0.8308, 0.5004, 0.0133], ["C", 0.9974, 0.8299, 0.0101], ["C", 0.0007, 0.3343, 0.0128], ["Si", 0.1659, 0.6663, 0.0546], ["Si", 0.333, 0.0005, 0.055], ["Si", 0.1657, 0.1662, 0.0545], ["Si", 0.3325, 0.5, 0.056], ["Si", 0.4999, 0.8331, 0.0565], ["Si", 0.4991, 0.3322, 0.0565], ["Si", 0.6679, 0.667, 0.0561], ["Si", 0.8343, 0.0008, 0.0554], ["Si", 0.6667, 0.166, 0.0561], ["Si", 0.8332, 0.5009, 0.0552], ["Si", 0.9992, 0.8322, 0.0539], ["Si", 0.0005, 0.3335, 0.055], ["C", 0.1667, 0.5, 0.0694], ["C", 0.3333, 0.8333, 0.0694], ["C", 0.1667, 1.0, 0.0694], ["C", 0.3333, 0.3333, 0.0694], ["C", 0.5, 0.6667, 0.0694], ["C", 0.5, 0.1667, 0.0694], ["C", 0.6667, 0.5, 0.0694], ["C", 0.8333, 0.8333, 0.0694], ["C", 0.6667, 1.0, 0.0694], ["C", 0.8333, 0.3333, 0.0694], ["C", 0.0, 0.6667, 0.0694], ["C", 0.0, 0.1667, 0.0694], ["Si", 0.1667, 0.5, 0.1112], ["Si", 0.3333, 0.8333, 0.1112], ["Si", 0.1667, 1.0, 0.1112], ["Si", 0.3333, 0.3333, 0.1112], ["Si", 0.5, 0.6667, 0.1112], ["Si", 0.5, 0.1667, 0.1112], ["Si", 0.6667, 0.5, 0.1112], ["Si", 0.8333, 0.8333, 0.1112], ["Si", 0.6667, 1.0, 0.1112], ["Si", 0.8333, 0.3333, 0.1112], ["Si", 0.0, 0.6667, 0.1112], ["Si", 0.0, 0.1667, 0.1112], ["C", 0.1667, 0.6667, 0.1251], ["C", 0.3333, 0.0, 0.1251], ["C", 0.1667, 0.1667, 0.1251], ["C", 0.3333, 0.5, 0.1251], ["C", 0.5, 0.8333, 0.1251], ["C", 0.5, 0.3333, 0.1251], ["C", 0.6667, 0.6667, 0.1251], ["C", 0.8333, 0.0, 0.1251], ["C", 0.6667, 0.1667, 0.1251], ["C", 0.8333, 0.5, 0.1251], ["C", 0.0, 0.8333, 0.1251], ["C", 0.0, 0.3333, 0.1251], ["Si", 0.1667, 0.6667, 0.1668], ["Si", 0.3333, 0.0, 0.1668], ["Si", 0.1667, 0.1667, 0.1668], ["Si", 0.3333, 0.5, 0.1668], ["Si", 0.5, 0.8333, 0.1668], ["Si", 0.5, 0.3333, 0.1668], ["Si", 0.6667, 0.6667, 0.1668], ["Si", 0.8333, 0.0, 0.1668], ["Si", 0.6667, 0.1667, 0.1668], ["Si", 0.8333, 0.5, 0.1668], ["Si", 0.0, 0.8333, 0.1668], ["Si", 0.0, 0.3333, 0.1668], ["C", 1.0, 0.5, 0.1806], ["C", 0.1667, 0.8333, 0.1806], ["C", 0.0, 0.0, 0.1806], ["C", 0.1667, 0.3333, 0.1806], ["C", 0.3333, 0.6667, 0.1806], ["C", 0.3333, 0.1667, 0.1806], ["C", 0.5, 0.5, 0.1806], ["C", 0.6667, 0.8333, 0.1806], ["C", 0.5, 1.0, 0.1806], ["C", 0.6667, 0.3333, 0.1806], ["C", 0.8333, 0.6667, 0.1806], ["C", 0.8333, 0.1667, 0.1806], ["Si", 1.0, 0.5, 0.2224], ["Si", 0.1667, 0.8333, 0.2224], ["Si", 0.0, 0.0, 0.2224], ["Si", 0.1667, 0.3333, 0.2224], ["Si", 0.3333, 0.6667, 0.2224], ["Si", 0.3333, 0.1667, 0.2224], ["Si", 0.5, 0.5, 0.2224], ["Si", 0.6667, 0.8333, 0.2224], ["Si", 0.5, 1.0, 0.2224], ["Si", 0.6667, 0.3333, 0.2224], ["Si", 0.8333, 0.6667, 0.2224], ["Si", 0.8333, 0.1667, 0.2224], ["C", 0.1667, 0.6667, 0.2363], ["C", 0.3333, 0.0, 0.2363], ["C", 0.1667, 0.1667, 0.2363], ["C", 0.3333, 0.5, 0.2363], ["C", 0.5, 0.8333, 0.2363], ["C", 0.5, 0.3333, 0.2363], ["C", 0.6667, 0.6667, 0.2363], ["C", 0.8333, 0.0, 0.2363], ["C", 0.6667, 0.1667, 0.2363], ["C", 0.8333, 0.5, 0.2363], ["C", 0.0, 0.8333, 0.2363], ["C", 0.0, 0.3333, 0.2363], ["H", 0.1667, 0.6667, 0.26], ["H", 0.3333, 0.0, 0.26], ["H", 0.1667, 0.1667, 0.26], ["H", 0.3333, 0.5, 0.26], ["H", 0.5, 0.8333, 0.26], ["H", 0.5, 0.3333, 0.26], ["H", 0.6667, 0.6667, 0.26], ["H", 0.8333, 0.0, 0.26], ["H", 0.6667, 0.1667, 0.26], ["H", 0.8333, 0.5, 0.26], ["H", 0.0, 0.8333, 0.26], ["H", 0.0, 0.3333, 0.26], ["O", 0.838, 0.1416, 0.6404], ["N", 0.5182, 0.2397, 0.8636], ["O", 0.3365, 0.0269, 0.7342], ["O", 0.5015, 0.695, 0.72], ["O", 0.5346, 0.2555, 0.7605], ["N", 0.3536, 0.6104, 0.8774], ["Ta", 0.8597, 0.0069, 0.6654], ["Ta", 0.3568, 0.3647, 0.9427], ["N", 0.7711, 0.9919, 0.7078], ["Ta", 0.7408, 0.378, 0.6929], ["N", 0.764, 0.4977, 0.7906], ["N", 0.9836, 0.9928, 0.9586], ["Si", 0.1953, 0.5999, 0.8895], ["O", 0.0672, 0.8985, 0.7721], ["N", 0.2022, 0.3586, 0.9606], ["N", 0.821, 0.5195, 0.8482], ["O", 0.349, 0.3352, 0.7623], ["Si", 0.5177, 0.6962, 0.8981], ["O", 0.1121, 0.6516, 0.8661], ["Ta", 0.8207, 0.8713, 0.8565], ["O", 0.9241, 0.8762, 0.6891], ["N", 0.8256, 0.9912, 0.826], ["O", 0.6735, 0.6633, 0.8247], ["Si", 0.518, 0.8362, 0.9533], ["O", 0.6562, 0.8308, 0.9664], ["Ta", 0.9861, 0.2572, 0.8733], ["O", 0.2897, 0.2514, 0.9035], ["O", 0.7898, 0.7647, 0.7415], ["O", 0.4926, 0.4881, 0.6424], ["N", 0.8357, 0.7638, 0.906], ["Si", 0.2781, 0.3317, 0.794], ["O", 0.6823, 0.172, 0.9087], ["N", 0.0836, 0.8191, 0.7168], ["O", 0.1845, 0.4387, 0.6986], ["N", 0.4079, 0.7087, 0.8113], ["O", 0.2147, 0.713, 0.916], ["O", 0.1956, 0.1589, 0.8046], ["N", 0.315, 0.3039, 0.6978], ["O", 0.6147, 0.8955, 0.7736], ["O", 0.0298, 0.168, 0.6808], ["Ta", 0.4745, 0.0667, 0.8332], ["Si", 0.1355, 0.2643, 0.7078], ["N", 0.5443, 0.5695, 0.9164], ["O", 0.9638, 0.4755, 0.9622], ["O", 0.3906, 0.4299, 0.8204], ["Ta", 0.3325, 0.1192, 0.8869], ["O", 0.2516, 0.0294, 0.8507], ["Si", 0.5456, 0.003, 0.9], ["O", 0.0087, 0.2547, 0.7311], ["O", 0.0767, 0.4279, 0.8985], ["O", 0.3375, 0.859, 0.6928], ["O", 0.1738, 0.3703, 0.6396], ["N", 0.9665, 0.7718, 0.8287], ["Si", 0.238, 0.8685, 0.9269], ["Ta", 0.656, 0.8326, 0.7365], ["O", 0.5114, 0.9773, 0.9655], ["O", 0.8803, 0.6859, 0.6393], ["Ta", 0.7862, 0.0603, 0.7893], ["Ta", 0.7253, 0.3285, 0.7714], ["O", 0.1806, 0.8389, 0.6434], ["Si", 0.7836, 0.6054, 0.8183], ["O", 0.9931, 0.9883, 0.6387], ["O", 0.7443, 0.465, 0.9123], ["O", 0.8178, 0.2524, 0.6932], ["N", 0.5226, 0.9833, 0.8621], ["O", 0.1783, 0.4058, 0.7863], ["O", 0.345, 0.1992, 0.963], ["Si", 0.255, 0.8582, 0.7235], ["O", 0.6548, 0.3443, 0.6459], ["Ta", 0.2665, 0.7319, 0.7916], ["N", 0.0803, 0.5791, 0.81], ["Ta", 0.7957, 0.317, 0.9435], ["O", 0.8936, 0.2922, 0.7946], ["N", 0.3958, 0.01, 0.9125], ["O", 0.6256, 0.1409, 0.8054], ["O", 0.9808, 0.4627, 0.6393], ["N", 0.6228, 0.7686, 0.8672], ["O", 0.7462, 0.1585, 0.7502], ["Si", 0.8409, 0.1671, 0.7212], ["N", 0.2956, 0.9132, 0.8071], ["O", 0.5036, 0.4894, 0.9687], ["O", 0.0718, 0.6177, 0.6834], ["O", 0.3347, 0.1692, 0.6413], ["N", 0.54, 0.2853, 0.701], ["Ta", 0.1485, 0.5056, 0.6641], ["N", 0.0835, 0.3339, 0.8398], ["Ta", 0.9728, 0.9502, 0.9191], ["Ta", 0.4425, 0.3245, 0.6669], ["O", 0.802, 0.5787, 0.6902], ["O", 0.146, 0.9369, 0.9092], ["O", 0.6951, 0.8525, 0.6424], ["O", 0.9023, 0.0229, 0.7662], ["O", 0.1413, 0.1185, 0.7284], ["Ta", 0.977, 0.7292, 0.6766], ["N", 0.9447, 0.0517, 0.8835], ["O", 0.8265, 0.179, 0.9639], ["O", 0.4704, 0.976, 0.6421], ["O", 0.7924, 0.4125, 0.7333], ["N", 0.3142, 0.6786, 0.6451], ["Ta", 0.3787, 0.221, 0.7329], ["O", 0.823, 0.2714, 0.8625], ["N", 0.6553, 0.3106, 0.9651], ["O", 0.1886, 0.8491, 0.9608], ["N", 0.5387, 0.8521, 0.9162], ["Si", 0.3314, 0.8398, 0.6575], ["Ta", 0.717, 0.3592, 0.8753], ["Ta", 0.136, 0.9568, 0.8093], ["O", 0.272, 0.7616, 0.7499], ["Si", 0.0062, 0.6308, 0.8393], ["O", 0.3705, 0.6915, 0.9645], ["Ta", 0.9846, 0.9157, 0.733], ["Si", 0.7207, 0.6129, 0.9261], ["O", 0.7908, 0.6377, 0.96], ["Ta", 0.466, 0.62, 0.8385], ["Si", 0.0544, 0.4015, 0.8082]]}, "definitions": "The barrier for holes is the channel's valence edge less the insulator's, and that for electrons is the insulator's conduction edge less the channel's. By our own rule, the glass's valence edge passes over one filled level for every 20 anions, which in oxides usually puts it 0.2 to 0.7 eV under the highest, and with nitrogen can put it further. Its conduction edge passes over up to as many empty levels that are spread over fewer than ten atoms.", "run_times": ["r²SCAN and HSE06 on the channel's crystal (8 atoms): 8 s on 16 vCPUs (Intel Xeon).", "melt, quench and vibrations of the glass with PET-MAD, 6 runs (105 atoms): 1,956 to 2,543 s each on 4 vCPUs (AMD EPYC).", "r²SCAN relaxation of the glass in the DFT code, 6 runs (105 atoms): 209 to 774 s each on 16 vCPUs (Intel Xeon).", "levels of the glass in the DFT code, once with HSE06 and twice with dielectric-dependent PBE0, 6 runs (105 atoms): 257 to 499 s each on 16 vCPUs (Intel Xeon).", "melt and quench of the insulator on the channel with PET-MAD, 10 runs (283 atoms): 594 to 4,422 s each on 16 vCPUs (AMD EPYC, Intel Xeon).", "r²SCAN relaxation of the stack in the DFT code, 10 runs (379 atoms): 228 to 555 s each on 16 vCPUs (Intel Xeon)."]}